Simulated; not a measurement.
{"formula": "Ga2O3", "space_group": "C2/m", "property": "the gap in a hybrid whose share of exact exchange follows the crystal's screening", "method": {"name": "a dielectric-dependent hybrid, starting from the crystal as relaxed in r²SCAN", "program": "dft", "run_in": "DD-r²SCANH with spin–orbit coupling", "in_general": "DD-r²SCANH is r²SCAN with a share 1/ε∞ of exact exchange at every range. Elements beyond Ni bring spin–orbit coupling, except beside some lanthanides. Zero-point motion, narrowing wide gaps by up to 1 eV, is omitted. Allowing for both, over 39 solids (Riemelmoser et al., 2026, Nat. Commun. 17, 8323) its mean error was 0.1 eV for gaps under 4.5 eV and 0.4 above. HSE06 rivals it only below 2 eV. The DFT code gives the permittivity and the levels, and our own scripts find the band edges among them.", "caveats": ["This hybrid has no fitted number, but its authors chose r²SCAN as its base by agreement with measured band gaps, and this crystal may have been among those compared."]}, "notes": ["The DFT code calculated the crystal as relaxed in r²SCAN, with no atom moved, in the dielectric-dependent hybrid DD-r²SCANH, which here is r²SCAN with 26.5% exact exchange at every range."], "values": {"band_gap_by_DD-r²SCANH_in_eV": 5.5, "excess_of_the_least_direct_gap_over_the_band_gap_by_DD-r²SCANH_in_eV": 0, "electronic_permittivity_by_r²SCAN": 3.77}, "structure": {"cell": {"a": 12.257, "b": 3.039, "c": 5.808, "beta": 103.8}, "sites": [["Ga", "4i", 0.0905, 0, 0.2948], ["Ga", "4i", 0.3413, 0, 0.1855], ["O", "4i", 0.1642, 0, 0.6091], ["O", "4i", 0.1733, 0, 0.0635], ["O", "4i", 0.4963, 0, 0.7562]], "relaxed_in": "r²SCAN", "starting_structure": "a measured one from the Crystallography Open Database"}, "notes_on_the_results": {"notes": ["That share is the inverse of the electronic permittivity, which by perturbation theory in r²SCAN is 3.77, the mean of the principal values 3.70, 3.80 and 3.83.", "Band gap in DD-r²SCANH, with spin–orbit coupling: 5.50 eV, direct, at Γ. Without the coupling the band gap is 5.50 eV, and indirect."]}, "run_times": {"this_calculation": ["r²SCAN DFPT permittivity and Born charges with their ground state (10 atoms, 96 k-points, 10×10×10 k-mesh for the field's response in a reduced basis): 2.6 min on 16 vCPUs (AMD EPYC).", "r²SCAN-based global hybrid single point with band energies (10 atoms, 72 k-points, bands at 5 k-points): 47 s on 16 vCPUs (Intel Xeon).", "r²SCAN+SOC single point with band energies (10 atoms, 64 k-points, with a search for the band edges over many further k-points): 47 s on 16 vCPUs (AMD EPYC).", "r²SCAN-based global hybrid+SOC single point with band energies (10 atoms, 72 k-points, bands at 2 k-points): 3.1 min on 16 vCPUs (AMD EPYC).", "Together these used 1.9 vCPU-hours."]}}